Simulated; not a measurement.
{"formula": "ZnP2", "space_group": "P2_1/c", "property": "core-level binding energy in X-ray photoemission", "of": {"line": "P 2p3/2"}, "method": {"name": "HSE06 without the valence electrons' spin–orbit coupling, with a core electron taken out of one atom in a supercell of 48 atoms, and the valence electrons relaxed (ΔSCF)", "program": "dft", "known_error": "In our tests without moments, this calculation in HSE06 missed 25 measured lines of B to Ti by 0.45 eV on average, mostly on the low side."}, "notes": ["The hole leaves the supercell charged. The DFT code adds 0.23 eV for its periodic images, with the electrons' permittivity of 8.5 to 9.9 that it gives in r²SCAN.", "Counted from the valence band's top, an energy tells as much of that top as of the atom's charge, and a spectrum that is counted from the Fermi level would lie higher.", "The sites of P are numbered as the structure lists them, and a value without a site is the mean over its atoms.", "The energies are the calculation's own, with no measured line to set their scale. In the supercell, the DFT code's search for a lower state of the electrons was off. Satellites, vibrations and surfaces are left out."], "structure": {"cell": {"a": 8.811, "b": 7.264, "c": 7.533, "beta": 102.34}, "sites": [["Zn", "4e", 0.082, 0.2471, 0.3945], ["Zn", "4e", 0.3923, 0.5962, 0.2243], ["P", "4e", 0.0766, 0.744, 0.8948], ["P", "4e", 0.2351, 0.5191, 0.44], ["P", "4e", 0.242, 0.5157, 0.9282], ["P", "4e", 0.3756, 0.573, 0.7165]], "relaxed_in": "r²SCAN", "starting_structure": "a calculated one from the Materials Project"}, "values": {"binding_energy_from_the_valence_band_top_eV": 129.04, "binding_energy_from_the_valence_band_top_by_site_eV": {"P1": 128.91, "P2": 129.09, "P3": 129.06, "P4": 129.11}, "counted_from": "the valence band's top"}, "ground_state": {"method": "r²SCAN", "program": "dft", "energy_above_hull_meV_per_atom": 0, "magnetic_order": "none"}, "notes_on_the_results": {"notes": ["The same calculation in plain r²SCAN gives a mean of 131.16 eV. Part of that difference is the core's own, and alike in all of the element's crystals.", "The remaining notes are on the crystal's structure and ground state.", "At its size, the gap in r²SCAN is typically 20 to 40% too narrow, by our tests, and can be under half the real one."]}, "run_times": {"this_property": ["HSE06 single point (24 atoms, 16 k-points): 29 s on 16 vCPUs (AMD EPYC).", "r²SCAN DFPT permittivity and Born charges with their ground state (24 atoms, 72 k-points, 294-point k-mesh for the density and further k-points of its own for the field's response): 5.2 min on 16 vCPUs (AMD EPYC).", "pydefect, image-charge correction: 2 s on 4 vCPUs (AMD EPYC).", "HSE06 ΔSCF core-level binding energy from a ground state and a spin-polarised core-hole run, 4 runs (48 atoms, 2×2×2 k-mesh): 13 to 23 min each on 32 vCPUs, summing to 77 min.", "r²SCAN single point (24 atoms, 16 k-points): 7 s on 4 vCPUs (AMD EPYC).", "r²SCAN ΔSCF core-level binding energy from a ground state and a spin-polarised core-hole run, 4 runs (48 atoms, 2×2×2 k-mesh): 53 s to 2.0 min each on 16 vCPUs (AMD EPYC), summing to 4.8 min.", "Together these used 44 vCPU-hours."]}}